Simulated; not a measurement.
{"formula": "CuAlS2", "space_group": "I-42d", "property": "point defect", "of": {"defect": "interstitial S"}, "method": {"name": "HSE06 supercell at one k-point, with the atoms held where r²SCAN left them after a search in PBEsol, and corrected for its size", "program": "VASP 6.6.1, with our DFT code for the band gap and the permittivities, and pydefect 0.10.1 for the correction", "known_error": "This sort of defect wasn't checked systematically, but donors' levels deeper than 0.1 eV were 0.3 eV from measured ones on average, and anion vacancies' 0.5 eV."}, "notes": ["Charges from +2 to −2 were calculated, in a supercell of 48 atoms whose images lie 9.9 Å apart. There, at one mean-value k-point, away from Γ, VASP relaxed 17 defect structures with PBEsol, and then, with r²SCAN, the best at each charge that the defect held. A relaxation stops, often at its first step in the second functional, once it is predicted to gain under 4 meV more in the first or 8 meV in the second, and that gain is counted. One that runs out of steps may have up to 50 meV left. The size correction (after Kumagai and Oba) uses a static permittivity of 7.8 to 8.1 by axis.", "VASP then ran HSE06 on six of the defect's structures and on the perfect cell, with the atoms held. Those are the states that were stable in r²SCAN or might become so, and the hybrid hasn't tested any other charge. The valence-band top is the perfect cell's highest level, moved by r²SCAN's step from its k-point to the true top, and the gap of 3.2 eV is HSE06's by our DFT code.", "Each charge's spin was chosen in PBEsol, at a k-point that splits degenerate levels, so a higher one may be the true one. Only its likeliest places were calculated, so a lower one may have been missed. Only the nearest neighbours are listed, so longer bonds may be left out.", "The remaining notes are on the crystal's structure and ground state.", "r²SCAN puts Cu's and Ag's filled d levels too high, so such a compound's gap is typically 0.6 to 1.1 eV too narrow, and can close."], "caution": "Some of these results are doubtful; see the notes after them.", "structure": {"cell": {"a": 5.294, "c": 10.478}, "sites": [["Cu", "4a", 0, 0, 0], ["Al", "4b", 0, 0, 0.5], ["S", "8d", 0.2568, 0.25, 0.125]], "relaxed_in": "r²SCAN", "starting_structure": "a measured one from the Crystallography Open Database"}, "values": {"host_band_gap_eV": 3.16, "stable_charges": [0, -2], "further_charges_may_be_stable": true, "transition_levels": [{"charges": "0/-2", "above_valence_band_eV": 2.2, "below_conduction_band_eV": 0.95}]}, "ground_state": {"method": "r²SCAN", "program": "our DFT code", "energy_above_hull_meV_per_atom": 0, "magnetic_order": "none"}, "notes_on_the_results": {"notes": ["A charge of +1 isn't counted, since its last carriers may belong to the host, and stay near the defect only in so small a cell. But it may be a real state of the defect.", "As the Fermi level rises through the gap, the defect's charge seems to go from +1 to 0, then −2. (+1/0) isn't settled, and came out 0.14 eV above the valence-band top and 3.02 eV below the conduction-band bottom. (0/−2) lies 2.20 eV above the valence-band top and 0.95 eV below the conduction-band bottom. It takes more than one electron at once, but there the charge −1 lies 0.01 eV higher, so near that a negative U isn't shown.", "Counting from the valence-band top, the study from r²SCAN's energies, in the same gap, has (0/−1) at 1.96 eV; (−1/−2) at 2.41 eV.", "At a charge of −2, it has 2 Al at 2.27 Å and 2 Cu at 2.29 Å. At a charge of 0, it has 1 S at 2.08 Å and 2 Al at 2.19 to 2.38 Å, and one S atom has moved 1.0 Å away from it. At a charge of +1, with one unpaired electron and 64% of the atoms' spin on one Cu and two S, it has 1 S at 2.05 Å and 2 Al at 2.22 to 2.35 Å, and one S atom has moved 1.0 Å away from it.", "HSE06 often makes so wide a gap too narrow, by a few tenths of an eV or, in the widest, by over 2 eV, so levels may lie further from one edge or both than is given, and one just inside the true gap may be missed."]}, "run_times": {"this_property": ["Our DFT code, r²SCAN single point (8 atoms, 75 k-points): 2 s on 4 vCPUs (AMD EPYC).", "Our DFT code, HSE06 single point with band energies (8 atoms, 75 k-points, bands at 2 k-points): 17 s on 16 vCPUs (AMD EPYC).", "Our DFT code, r²SCAN single point with band energies (8 atoms, 147 k-points, bands at 4 k-points): 3 s on 4 vCPUs (AMD EPYC).", "Our DFT code, r²SCAN DFPT Γ-point phonons, permittivity and Born charges with their ground state (8 atoms, 5×5×5 k-mesh, 6×6×6 k-mesh for the field's response in a reduced basis): 66 s on 16 vCPUs (AMD EPYC).", "pydefect, finite-size charge corrections, 27 runs: 2 to 3 s each on 4 vCPUs (Intel Xeon), summing to 55 s.", "Its runs, timed or not, include those on the perfect crystal, and the semilocal search for the defect's structures."]}}